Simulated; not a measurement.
{"formula": "CsCuAuBr6", "space_group": "P1", "property": "band gap", "method": {"name": "HSE06, without phonons or spin–orbit coupling, but for the values that name the coupling", "program": "dft", "known_error": "In our tests on 44 magnetic insulators of 3d metals, HSE06 missed the measured gap, mostly an edge of absorption, by 0.7 eV on average, and was usually too wide."}, "notes": ["The least direct gap is taken within one spin.", "HSE06's band edges were sought on its k-mesh, at points where the ground state's bands lie at or near their edges, and where its own levels pointed to a narrower gap. So a place that symmetry doesn't fix is usually taken from those bands, and is only rough.", "That is with the moments along c, and is only an estimate, since a magnet's band edges may be other states in the two methods.", "Coordinates of k are in the reciprocal axes of the conventional cell.", "The remaining notes are on the crystal's structure and ground state.", "r²SCAN binds monovalent Cu in halides too weakly against divalent Cu and the metal, by 0.3 to 0.5 eV for each Cu atom in our tests against measurement. So it makes the real CuCl, CuBr and CuI unstable, and halides with less Cu too stable.", "r²SCAN+rVV10 can choose the wrong magnetic order, or give one to a crystal that really has none."], "caution": "The crystal's structure or ground state is in some doubt; see the notes after the results.", "structure": {"cell": {"a": 6.529, "b": 6.121, "c": 7.993, "alpha": 92.06, "beta": 85.54, "gamma": 66.78}, "sites": [["Cs", "1a", 0, 0, 0], ["Cu", "1a", 0.5337, 0.7851, 0.2468], ["Au", "1a", 0.4551, 0.4402, 0.5649], ["Br", "1a", 0.1276, 0.4588, 0.7422], ["Br", "1a", 0.239, 0.8404, 0.4709], ["Br", "1a", 0.4002, 0.1884, 0.1908], ["Br", "1a", 0.6673, 0.0452, 0.6503], ["Br", "1a", 0.639, 0.6219, -0.0329], ["Br", "1a", 0.7841, 0.449, 0.3869]], "relaxed_in": "r²SCAN+rVV10", "starting_structure": "a calculated one from the Alexandria database"}, "values": {"band_gap_eV": 1.89, "gap_type": "between opposite spins", "valence_top_at": "near k = (0.33, 0.6, −0.4)", "conduction_bottom_at": "near k = (0.18, −0.43, 0.36)", "least_direct_gap_eV": 2.0, "least_direct_gap_at": "near k = (0.33, 0.6, −0.4)", "band_gap_with_spin_orbit_eV": 1.85, "sizes_of_the_largest_moments_within_atomic_spheres_μB": {"Cu": 0.56}}, "ground_state": {"method": "r²SCAN+rVV10", "program": "dft", "energy_above_hull_meV_per_atom": 64, "band_gap_eV": 0.8, "band_gap_with_spin_orbit_eV": 0.76, "magnetic_order": "ferromagnetic", "kind_of_order_is_decided_in_this_method": false}, "notes_on_the_results": {"notes": ["The valence top is in the majority spin, and the conduction bottom in the other.", "At their nearest, the two edges' k-points lie 0.23 Å⁻¹ apart.", "The gap with spin–orbit coupling is HSE06's, less the 0.04 eV that the coupling takes from the gap in r²SCAN+rVV10 on this structure.", "The remaining notes are on the crystal's structure and ground state.", "The crystal's relaxation moved far from the starting structure.", "The magnetic order is undecided, since the lowest states are too close to rank with confidence.", "The gap depends on the order: in r²SCAN+rVV10 and on the same k-points, another state, with opposed spins and no net moment, has a gap that is 0.06 eV wider."]}, "run_times": {"this_property": ["HSE06 single point with band energies (9 atoms, 30 k-points, bands at 13 k-points, spin-polarised): 69 s on 16 vCPUs (Intel Xeon)."]}}